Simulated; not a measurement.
{"defect": "Ti in place of Hf", "place": "3.2 Å from the electrode's outer plane at interface 1, in the monoclinic HfO₂", "stack": "monoclinic HfO₂(010) between TiN(001) electrodes with 3.7 more O per nm²", "series": ["Ti in place of the oxide's cation, in a stack of monoclinic HfO₂(010) between TiN(001) electrodes with 3.7 more O per nm², by its depth", "Impurities in place of the oxide's cation at interface 1, in a stack of monoclinic HfO₂(010) between TiN(001) electrodes with 3.7 more O per nm², by the element", "Ti in place of the oxide's cation at the interface, for monoclinic HfO₂ between electrodes, by the electrode"], "model": "The clean cell has 296 atoms and an area of 107 Å², with sides of 10.6 and 10.7 Å. It repeats the electrode and the oxide with no vacuum, so it's a shorted capacitor with two interfaces, whose outer planes of metal are 21.8 Å apart. The electrode is 5 atomic planes of rock-salt TiN(001). It's strained by +2.5% and −3.0% in the plane, to fit the oxide, which has r²SCAN's lattice. The oxide has 4 O atoms beyond its formula for each interface. From interface 1 to 2, its planes of 8 cations have 12, 16, 16, 16, 16, 16, 16 and 12 O atoms before, between and after them. The learned potential PET-MAD annealed its faces from 2200 K, with springs that kept the electrode whole and the layers from mixing. r²SCAN took the lowest of 3 such stacks, tried 14 local disturbances on it (none of the last round lowered it by over 0.06 eV), and relaxed its atoms and period. It is one model, and a real interface has many structures. ", "method": "Plane-wave PAW DFT, with waves that fade out about a cutoff of 510 eV and end at 561, a shifted 2×2×1 k-mesh and 0.2 eV of Gaussian smearing, extrapolated to none. The meta-GGA r²SCAN relaxed all the atoms. The screened hybrid HSE06, the meta-GGA LAK and the GGA PBEsol are single points on its structures. Each functional's last run had a search for lower electronic states, and a free spin unless a note says otherwise. A hybrid gives the oxide the widest gap of these, and is the least suited to the metal. The learned potential PET-MAD relaxed 12 starts at this site. r²SCAN relaxed 3 of the resulting forms. Before r²SCAN's lowest form was chosen, another learned potential relaxed 64 distortions of the best so far, which gave no new form to try. The lattice is the clean stack's. Every formation energy includes r²SCAN's step to a 4×4×1 mesh, which is −0.02 eV. The oxide's band edges are its bulk's in the same functional, lined up by the potential at its inner atoms. The cell is neutral, so any charge on the defect comes from the electrodes, whose Fermi level sets it. Every value is for this cell's 9.4 × 10¹³ defects per cm², with no correction to a lone defect. Inside the oxide that density favours smaller charges, lowers a positive defect's levels and raises a negative one's. No value has vibrations or temperature.", "known_errors": "Against 10 measured barriers for electrons, in stacks with stoichiometric interfaces, HSE06 was 1.34 eV off on average (42% of their size), mostly too low. That failed our check, as it did no better between like cases than predicting no change. Against 8 measured barriers for electrons, in stacks with oxidised interfaces, HSE06 was 0.80 eV off on average (25% of their size), mostly too low. That failed our check, as it did no better between like cases than predicting no change. A defect's shift of the barrier had the measured sign in 9 of 9 cases in HSE06, as a median over sites, though 7 of those medians were under 0.1 eV. No formation energy or size of a shift was checked. Where this model's barriers differ from a real gate's, a defect inside the oxide can take another charge there, and its energy differs by about its charge times that. In r²SCAN, doubling the cell's area (at one k-point) lowered the formation energies of charged defects inside the oxide by 0.07 to 0.21 eV in HfO₂ (four cases, averaging 3.5% of their mean size) and by 0.4 to 0.5 eV in SiO₂ (three, 23%). It moved two in amorphous Al₂O₃ by −0.1 and +0.7 eV, the second of which had rebuilt the small cell's glass, and two at an interface by up to 0.06 eV. A harder search, from other random starts, agreed within 0.02 eV in 22 of 23 sampled cases, and lowered one O vacancy in a glass by 1.4 eV (23%). Both used only PET-MAD. Further starts from another learned potential lowered 5 of 50 cases by over 0.1 eV, by a median of 0.4 eV (19%) and up to 4.8, and the method says whether this case had those. No search annealed, so a lower form can still be missed, above all in a glass.", "conventions": "A formation energy exchanges atoms with hcp Ti and hcp Hf. A solid element has its r²SCAN structure and no spin, and a hybrid's energy for a metal is a doubtful zero. Edges and peaks count from the Fermi level, and the near atoms' places from the defect, with z rising through the oxide from interface 1 to 2. The barrier runs from the Fermi level to the oxide's conduction edge. The bands' shift fades towards a far electrode because the two are shorted. The barrier's shift follows that of the bands back to the nearer interface, and a positive one raises the electrode's effective work function. A peak is one in the density of Kohn–Sham states on the oxide's atoms near the defect, between −5 and +2.8 eV, and isn't a charge transition level. An orbital of both spins that lay wholly on those atoms would count as two states.", "the_site_in_the_clean_stack_in_r²SCAN": [{"atom": "Hf131", "bonds_angstrom": ["O 1.95", "O 2.01", "O 2.12", "O 2.17", "O 2.19", "O 2.25"], "bader_charge": 2.72}], "formation_energy_eV": {"HSE06": 1.25, "LAK": 1.16, "r²SCAN": 1.29, "PBEsol": 1.2}, "electron_barrier_of_the_clean_interface_eV": {"HSE06": 1.96, "LAK": 1.81, "r²SCAN": 1.71, "PBEsol": 1.47}, "shift_of_that_barrier_eV": {"HSE06": 0.02, "LAK": 0.02, "r²SCAN": 0.02, "PBEsol": 0.02}, "agreement_of_the_functionals": {"formation_energy": "the same sign in all, with a spread of 0.13 eV, or 11% of its mean size", "shift_of_the_barrier": "within 0.02 eV of zero in all, with a spread of 0.00 eV"}, "relaxed_structure": {"r²SCAN": {"bonds_angstrom": {"Ti297": {"O121": 1.77, "O139": 1.87, "O143": 1.92, "O126": 2.05, "O147": 2.12, "O127": 2.65}}, "new_bonds_between_host_atoms_angstrom": {"Hf129–O292": 2.81}, "broken_bonds_angstrom": {"Hf130–O149": 3.1}, "largest_move_of_a_host_atom_angstrom": {"within 5 Å": 0.37, "beyond": 0.2}, "near_atoms_angstrom": {"Ti297": [0.0, 0.0, 0.0], "O121": [1.18, -0.54, -1.21], "O139": [-0.23, -1.57, 0.99], "O143": [1.23, 1.0, 1.07], "O126": [-0.81, 1.52, -1.1], "O147": [-1.42, 0.87, 1.31], "O127": [-1.25, -1.93, -1.31], "O151": [2.46, -1.54, 1.49], "Hf153": [0.02, 2.29, 2.38], "Ti104": [1.19, -0.68, -3.07], "Hf134": [-2.56, 2.19, -0.04], "N98": [-0.95, -0.23, -3.3], "Hf135": [-1.87, -2.89, 0.28], "O122": [-3.31, 0.32, -1.07], "Ti115": [-0.64, 1.75, -3.06], "O138": [-1.0, 3.32, 1.01], "O152": [-2.81, -1.67, 1.54]}}}, "other_minima_without_the_electronic_search": {"r²SCAN": [{"eV_higher": 0.05, "bonded_to": "six O"}]}, "electrons": {"HSE06": {"oxide_edges_nearest_the_defect_in_the_clean_stack_eV": {"valence": -3.72, "conduction": 1.96}, "those_edges_as_the_layer_of_defects_shifts_them_eV": {"valence": -3.69, "conduction": 1.99}, "peaks_that_it_adds_in_that_gap": [{"eV": 1.49, "state": "empty", "states_on_the_near_atoms": 3.7, "mostly_on": ["Ti297"]}], "bader_electrons_gained_by_the_electrode": 0.04, "bader_charges": {"Ti297": 2.4, "O121": -1.14, "O139": -1.29, "O143": -1.35, "O126": -1.33, "O147": -1.39, "O127": -1.24}, "their_changes_from_the_clean_stack": {"O121": 0.1, "O139": 0.06, "O143": 0.06, "O126": 0.05, "O147": 0.02, "O127": 0.09}, "spin_on_the_near_atoms_muB": 0.0, "shift_of_the_oxide's_bands_eV_by_distance_from_that_interface": {"5 Å": 0.02, "8 Å": 0.02, "11 Å": 0.01, "14 Å": 0.01, "18 Å": 0.01}}, "LAK": {"oxide_edges_nearest_the_defect_in_the_clean_stack_eV": {"valence": -2.99, "conduction": 1.81}, "those_edges_as_the_layer_of_defects_shifts_them_eV": {"valence": -2.97, "conduction": 1.84}, "peaks_that_it_adds_in_that_gap": [{"eV": 1.08, "state": "empty", "states_on_the_near_atoms": 3.7, "mostly_on": ["Ti297"]}], "bader_electrons_gained_by_the_electrode": 0.04, "bader_charges": {"Ti297": 2.37, "O121": -1.13, "O139": -1.28, "O143": -1.34, "O126": -1.32, "O147": -1.39, "O127": -1.24}, "their_changes_from_the_clean_stack": {"O121": 0.1, "O139": 0.07, "O143": 0.07, "O126": 0.05, "O147": 0.02, "O127": 0.1}, "spin_on_the_near_atoms_muB": 0.0, "shift_of_the_oxide's_bands_eV_by_distance_from_that_interface": {"5 Å": 0.02, "8 Å": 0.01, "11 Å": 0.01, "14 Å": 0.01, "18 Å": 0.01}}, "r²SCAN": {"oxide_edges_nearest_the_defect_in_the_clean_stack_eV": {"valence": -2.87, "conduction": 1.71}, "those_edges_as_the_layer_of_defects_shifts_them_eV": {"valence": -2.85, "conduction": 1.73}, "peaks_that_it_adds_in_that_gap": [{"eV": 1.08, "state": "empty", "states_on_the_near_atoms": 3.7, "mostly_on": ["Ti297"]}], "bader_electrons_gained_by_the_electrode": 0.04, "bader_charges": {"Ti297": 2.32, "O121": -1.1, "O139": -1.26, "O143": -1.32, "O126": -1.3, "O147": -1.36, "O127": -1.21}, "their_changes_from_the_clean_stack": {"O121": 0.1, "O139": 0.07, "O143": 0.07, "O126": 0.05, "O147": 0.02, "O127": 0.1}, "spin_on_the_near_atoms_muB": 0.0, "shift_of_the_oxide's_bands_eV_by_distance_from_that_interface": {"5 Å": 0.02, "8 Å": 0.01, "11 Å": 0.01, "14 Å": 0.01, "18 Å": 0.01}}, "PBEsol": {"oxide_edges_nearest_the_defect_in_the_clean_stack_eV": {"valence": -2.5, "conduction": 1.47}, "those_edges_as_the_layer_of_defects_shifts_them_eV": {"valence": -2.48, "conduction": 1.49}, "peaks_that_it_adds_in_that_gap": [{"eV": 1.03, "state": "empty", "states_on_the_near_atoms": 3.6, "mostly_on": ["Ti297"]}], "bader_electrons_gained_by_the_electrode": 0.04, "bader_charges": {"Ti297": 2.21, "O121": -1.04, "O139": -1.2, "O143": -1.27, "O126": -1.24, "O147": -1.31, "O127": -1.15}, "their_changes_from_the_clean_stack": {"O121": 0.1, "O139": 0.06, "O143": 0.06, "O126": 0.05, "O147": 0.02, "O127": 0.1}, "spin_on_the_near_atoms_muB": 0.0, "shift_of_the_oxide's_bands_eV_by_distance_from_that_interface": {"5 Å": 0.02, "8 Å": 0.01, "11 Å": 0.01, "14 Å": 0.01, "18 Å": 0.0}}}, "run_times": ["search of the defect's forms with the learned potential PET-MAD (296 atoms): 389 s on 16 vCPUs (AMD EPYC).", "relaxation with r²SCAN, 4 runs (296 atoms): 136 to 649 s each on 16 vCPUs (AMD EPYC, Intel Xeon).", "single point with r²SCAN, 4 runs (296 atoms): 256 to 938 s each on 32 vCPUs (AMD EPYC).", "relaxations with a learned potential, and not DFT (296 atoms): 15 s on one shared H100.", "single point with HSE06 (296 atoms): 221 s on one H100.", "single point with HSE06 (296 atoms): 252 s on one H200.", "single point with LAK, 2 runs (296 atoms): 731 to 747 s each on 32 vCPUs (AMD EPYC, Intel Xeon).", "single point with PBEsol, 2 runs (296 atoms): 474 to 691 s each on 32 vCPUs (AMD EPYC, Intel Xeon)."]}